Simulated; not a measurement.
{"formula": "BaCO3", "space_group": "Pmmn", "property": "point defect", "of": {"defect": "K on Ba's site"}, "method": {"name": "DD-RSH-CAM supercell at one k-point, with the atoms held where r²SCAN left them after a search in PBEsol, and corrected for its size", "program": "VASP 6.6.1, with our DFT code for the band gap and the permittivities, and pydefect 0.10.1 for the correction", "known_error": "Four deep acceptors' levels were 0.4 to 1.2 eV deeper than measured."}, "notes": ["Charges from +1 to −1 were calculated, in a supercell of 80 atoms whose images lie 10.8 Å apart. There, at one mean-value k-point, away from Γ, VASP relaxed eight defect structures with PBEsol, and then, with r²SCAN, the best at each charge that the defect held. A relaxation stops, often at its first step in the second functional, once it is predicted to gain under 4 meV more in the first or 8 meV in the second, and that gain is counted. One that runs out of steps may have up to 50 meV left. The size correction (after Kumagai and Oba) uses a static permittivity of 10.7 to 15.8 by axis.", "Only the nearest neighbours are listed, so longer bonds may be left out.", "In our tests on nine oxides of Zn, Cd or main-group metals, DD-RSH-CAM's gap was always wider than the measured one, by 0.7 eV on average. So this gap may be too wide, and levels may lie nearer one edge or both than is given.", "The remaining notes are on the crystal's structure and ground state.", "The gap in r²SCAN is typically 20 to 30% too narrow, by our tests."], "caution": "Some of these results are doubtful; see the notes after them.", "values": {"host_band_gap_eV": 8.79, "stable_charges": [0, -1], "further_charges_may_be_stable": true, "transition_levels": [{"charges": "0/-1", "above_valence_band_eV": 1.79, "below_conduction_band_eV": 7.0}]}, "structure": {"origin_choice": 2, "cell": {"a": 5.188, "b": 5.539, "c": 4.627}, "sites": [["Ba", "2a", 0.25, 0.25, 0.1226], ["C", "2b", 0.25, 0.75, 0.4952], ["O", "2b", 0.25, 0.75, 0.216], ["O", "4e", 0.25, 0.5486, 0.6342]], "relaxed_in": "r²SCAN", "starting_structure": "a calculated one from the Materials Cloud three-dimensional crystals database, as copied in the data set Massive Atomic Diversity"}, "ground_state": {"method": "r²SCAN", "program": "our DFT code", "energy_above_hull_meV_per_atom": 47, "magnetic_order": "none"}, "notes_on_the_results": {"notes": ["VASP then ran DD-RSH-CAM on two of the defect's structures and on the perfect cell, with the atoms held. Those are the states that were stable in r²SCAN or might become so, and the hybrid hasn't tested any other charge. The valence-band top is the perfect cell's highest level, moved by r²SCAN's step from its k-point to the true top, and the gap of 8.8 eV is DD-RSH-CAM's by our DFT code. DD-RSH-CAM's share of exact exchange falls from 100% at short range to 33% at long range, which is the inverse of the crystal's electronic permittivity, and is half way between at 0.3 Å.", "As the Fermi level rises through the gap, the defect's charge goes from 0 to −1. (0/−1) lies 1.79 eV above the valence-band top and 7.00 eV below the conduction-band bottom. No positive state was found to be stable in the gap (but no starting structure put a second hole into the first one's distortion).", "Counting from the valence-band top, the study from r²SCAN's energies, in HSE06's gap of 6.5 eV, has (0/−1) at 1.26 eV. That puts (0/−1) 5.21 eV below HSE06's conduction-band bottom. That study's energy at a charge of 0 isn't plain r²SCAN's, whose self-interaction tends to spread a carrier. The trapped hole's energy is taken from its orbital, as calculated in the same structure without that carrier.", "At a charge of −1, it has 12 O at 2.82 to 3.14 Å and 4 C at 3.15 to 3.27 Å, where Ba had 12 O at 2.80 to 3.04 Å and 4 C at 3.14 to 3.26 Å. At a charge of 0, with one unpaired electron and 88% of the atoms' spin on two O, it has 12 O at 2.76 to 3.14 Å and 4 C at 3.20 to 3.34 Å, where Ba had 12 O at 2.80 to 3.04 Å and 4 C at 3.14 to 3.26 Å.", "At a charge of 0, DD-RSH-CAM leaves a force of 2.3 eV/Å, net of any in the perfect cell, on an atom, so that state might gain up to some tenths of an eV by relaxing. With self-interaction taken out, the study in r²SCAN traps a hole 1.26 eV from the valence-band top, at a charge of 0. Methods can differ by half an eV or more on such a carrier, even on one structure.", "The remaining notes are on the crystal's structure and ground state.", "The crystal lies 47 meV per atom above another structure of this formula, a measured one (COD 9013804) in space group Pnma."]}, "run_times": {"this_property": ["Our DFT code, r²SCAN DFPT permittivity and Born charges with their ground state (10 atoms, 72 k-points, further k-points of its own for the field's response): 5 s on 16 vCPUs (AMD EPYC).", "Our DFT code, RPA@r²SCAN dielectric matrix at one q-point with its ground state (10 atoms, 4 k-points, 1,193 empty bands, 150 eV screening cutoff): 12 s on 16 vCPUs (AMD EPYC).", "Our DFT code, DD-RSH-CAM single point (10 atoms, 36 k-points): 14 s on 16 vCPUs (AMD EPYC).", "Our DFT code, DD-RSH-CAM's screened stand-in single point with band energies (10 atoms, 36 k-points, bands at 4 k-points): 31 s on 16 vCPUs (AMD EPYC).", "Our DFT code, r²SCAN single point (10 atoms, 72 k-points): 6 s on 4 vCPUs (AMD EPYC).", "Our DFT code, HSE06 single point with band energies (10 atoms, 36 k-points, bands at 4 k-points): 25 s on 16 vCPUs (AMD EPYC).", "Our DFT code, r²SCAN single point with band energies (10 atoms, 192 k-points, bands at 4 k-points): 10 s on 4 vCPUs (AMD EPYC).", "Our DFT code, r²SCAN DFPT Γ-point phonons, permittivity and Born charges with their ground state (10 atoms, 72 k-points, further k-points of its own for the field's response): 20 s on 16 vCPUs (AMD EPYC).", "pydefect, finite-size charge corrections, 17 runs: 2 to 4 s each on 4 vCPUs (AMD EPYC), summing to 48 s.", "Its runs, timed or not, include those on the perfect crystal, and the semilocal search for the defect's structures."]}}